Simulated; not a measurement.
{"material": "amorphous SiO₂/largely crystalline HfO₂ with an oxide layer of 75% Po and 25% In", "family": "dipole layers between amorphous silica and largely crystalline hafnia", "design": {"dopant": "Po", "codopant": "In", "share": 25}, "added_cations_1e14_per_cm2": {"In": 1.81, "Po": 5.44}, "method": "Learned potentials made this structure. NEP89 quenched the two films, and PET-MAD relaxed them, and then, with every mass set to 25 u, melted the middle of the stack at 5000 K, held it at 3200 K for 4.5 ps, cooled it to 1400 K in 9 ps and then to 100 K, and relaxed it. r²SCAN at 500 eV (PAW, Γ point, dipole correction) then relaxed it for up to 12 steps, towards 0.12 eV/Å. Atoms tagged 0 stayed where the potentials put them, and those tagged 2 moved as one body. The undoped stacks' and crystalline oxides' values were calculated beforehand in the DFT code, with the same PAW files. A threshold shift is the vacuum step of a blank, which is the same stack with a layer of HfO₂, less this stack's.", "check_against_measurements": "This method missed its check: for six elements, differences between mean shifts were 0.32 V off, where 0.25 was allowed and predicting no change gives 0.44. That supports a large change's direction, and not its size. The other quantities are unchecked. No measured shift was compared for In. No measured shift was compared for Po.", "limits": "There is no silicon channel, gate metal or fixed charge, and the layer was put at the interface by hand. The potentials have no explicit long-range electrostatics. PET-MAD's energies favour large dipoles more than r²SCAN's do, so it probably exaggerates differences between layers. The slab's free faces can set its gap. The melt's height is fixed by an assumed volume for each oxide, which the added thickness mostly repeats.", "note": "This is one small glass. Its step scatters from glass to glass by 0.6 to 1.2 V, depending on the layer, so only the mean of many is a prediction. A state's shares are as the DFT code divides it among the atoms, and another division would give other shares.", "zero_of_the_shifts": "The blank only adds HfO₂ to HfO₂, which should shift nothing, yet its vacuum step lies 0.26 ± 0.05 V from that of the stack with no layer, for an unknown cause. So the zero of these shifts is unsure by about that much, and those from the blank were mostly more negative than the measured ones.", "threshold_shift_of_all_cells_V": {"mean": -0.716, "standard_error": 0.068, "cells": 125, "mean_from_the_stack_with_no_layer": -0.455}, "r2SCAN": {"vacuum_step_hafnia_less_silica_eV": -0.542, "slab_gap_eV": 2.818, "highest_filled_state_shares": {"O": 0.95, "Si": 0.0, "Hf": 0.05, "In": 0.0, "Po": 0.0}, "lowest_empty_state_shares": {"O": 0.48, "Si": 0.01, "Hf": 0.02, "In": 0.04, "Po": 0.43}, "threshold_shift_V": -0.753, "largest_force_left_eV_per_angstrom": 0.292, "dopants": {"In": {"effective_coordination_number": 4.64, "oxygen_bond_angstrom": 2.121, "share_of_its_oxygens_on_Si": 0.0, "share_of_its_oxygens_on_Hf": 0.8}, "Po": {"effective_coordination_number": 3.96, "oxygen_bond_angstrom": 2.104, "share_of_its_oxygens_on_Si": 0.38, "share_of_its_oxygens_on_Hf": 0.43}}, "Si_O_Si_bridges": 44, "oxygens_on_one_Si": 8, "O_O_bonds": 0}, "structure_from_the_learned_potentials": {"cell_angstrom": [10.5, 10.5, 30.0], "elements": "O O Si O O O O Si O O O Si O O O Si O Si Si O O O O O O O Si O Si Si O O O Si O O Si O Si O Si O O O O Si O O Si O Si O O O O Si O O Si O O Si Si O O Si Si O Si Si O O O O Hf O O O O O O O O O Hf Hf O Hf Hf O O Hf O Hf O O O Hf O Hf Hf O O O O O O Hf Hf O O O Hf Hf O O Hf O Hf O O Hf O O O Hf O O O O Hf Hf O Hf O O O Hf O O O O Hf Hf O In O O Po O In O O O O O O Po O Po Po O Po O Po O O", "tags": "10001001100001100100101100100110101011111001100111110011100001001111001122121112221222121112211211212121222122111212121122221221111222112111212111111111111111111111111", "positions_angstrom": [[6.345, 9.083, 10.182], [10.329, 9.98, 5.718], [3.38, 1.358, 6.421], [6.757, 5.049, 8.614], [0.701, 9.303, 10.213], [6.169, 8.656, 5.917], [4.841, 9.188, 8.1], [3.364, 8.692, 12.031], [4.647, 5.044, 13.297], [3.032, 5.545, 5.492], [8.821, 7.913, 5.794], [7.364, 7.682, 6.461], [7.902, 3.769, 6.646], [8.038, 7.214, 10.533], [2.984, 2.13, 10.526], [0.332, 0.782, 6.536], [10.494, 8.426, 7.826], [4.144, 2.081, 9.414], [10.331, 9.633, 8.915], [9.469, 2.91, 8.642], [9.215, 4.865, 10.666], [4.723, 3.605, 9.242], [5.259, 5.535, 10.813], [5.168, 0.858, 9.742], [10.488, 4.592, 6.937], [1.016, 7.548, 5.527], [10.157, 3.773, 9.936], [3.54, 8.05, 6.155], [9.413, 3.357, 7.081], [3.999, 5.525, 11.885], [8.179, 0.43, 14.239], [0.295, 0.471, 8.139], [2.819, 2.0, 20.643], [10.304, 8.426, 6.196], [3.601, 7.074, 12.025], [1.853, 0.997, 6.1], [9.304, 0.705, 13.126], [8.236, 5.82, 12.823], [1.253, 2.445, 14.235], [2.749, 4.596, 11.439], [2.11, 3.095, 11.464], [9.912, 2.078, 6.214], [6.963, 6.157, 6.157], [6.769, 3.334, 10.878], [0.857, 4.721, 9.386], [3.625, 4.202, 6.259], [1.872, 6.428, 7.658], [1.795, 8.853, 12.448], [7.672, 8.428, 9.538], [3.723, 9.235, 10.524], [5.966, 4.394, 9.9], [0.533, 2.925, 11.028], [3.558, 1.579, 8.028], [3.666, 2.724, 5.569], [0.064, 1.377, 13.912], [4.972, 9.74, 9.628], [0.538, 7.005, 18.639], [4.324, 0.111, 5.954], [2.386, 6.914, 6.174], [5.187, 4.408, 6.626], [7.48, 7.823, 8.06], [0.361, 8.791, 11.721], [4.714, 9.126, 6.498], [2.556, 3.998, 7.482], [3.011, 9.859, 16.673], [7.097, 2.37, 12.157], [8.987, 6.284, 11.468], [2.259, 2.552, 12.981], [6.7, 4.818, 7.003], [1.29, 4.928, 7.894], [10.286, 7.255, 11.74], [8.78, 9.616, 9.419], [6.343, 5.783, 24.443], [1.093, 8.537, 22.683], [2.924, 3.386, 19.23], [1.085, 5.809, 22.491], [7.735, 1.983, 18.626], [2.079, 1.996, 15.545], [9.71, 8.507, 16.825], [4.597, 8.539, 22.671], [4.596, 0.564, 22.486], [6.344, 0.533, 24.439], [5.336, 7.666, 15.289], [2.841, 5.784, 24.437], [9.846, 9.657, 22.98], [8.092, 1.82, 24.076], [6.312, 9.936, 20.88], [8.092, 7.069, 24.073], [1.241, 0.588, 20.335], [1.74, 1.711, 18.398], [9.836, 3.148, 16.929], [4.593, 1.822, 24.07], [4.592, 3.288, 22.68], [4.579, 0.784, 20.361], [6.372, 4.665, 20.821], [9.843, 8.222, 24.508], [6.36, 3.103, 16.761], [8.102, 0.853, 20.379], [6.341, 8.224, 24.495], [4.474, 6.192, 20.306], [4.593, 7.074, 24.064], [6.276, 7.198, 20.616], [6.341, 2.974, 24.504], [5.134, 10.262, 18.662], [1.089, 3.285, 22.68], [9.84, 5.78, 24.443], [8.099, 8.534, 22.683], [9.8, 8.573, 19.242], [9.838, 4.404, 22.973], [9.84, 2.972, 24.501], [7.842, 8.036, 14.37], [9.77, 4.63, 20.762], [8.061, 6.023, 20.394], [2.84, 4.405, 22.973], [9.956, 9.924, 20.875], [2.846, 8.223, 24.494], [4.085, 8.135, 16.736], [9.846, 0.531, 24.452], [9.729, 3.475, 18.944], [2.835, 4.633, 20.848], [2.84, 2.973, 24.5], [2.846, 9.656, 22.969], [8.099, 0.558, 22.495], [4.594, 5.809, 22.487], [9.802, 7.19, 20.747], [1.091, 1.82, 24.072], [2.848, 0.532, 24.437], [8.057, 7.411, 18.82], [2.659, 6.939, 16.28], [9.933, 1.878, 20.126], [6.269, 3.448, 19.175], [6.343, 4.405, 22.974], [8.089, 3.28, 22.68], [1.09, 7.071, 24.072], [0.842, 9.863, 18.718], [6.315, 1.986, 20.653], [8.09, 5.808, 22.491], [1.076, 5.998, 20.333], [8.034, 4.617, 18.846], [2.904, 10.001, 20.811], [1.088, 0.562, 22.491], [0.534, 3.915, 14.405], [6.35, 9.657, 22.969], [6.402, 8.712, 19.225], [8.16, 9.885, 19.065], [0.722, 6.962, 16.623], [8.616, 1.771, 12.052], [9.821, 9.852, 12.389], [5.478, 3.469, 14.948], [6.697, 9.288, 16.978], [6.288, 0.94, 17.284], [4.244, 9.46, 13.119], [7.016, 3.182, 13.59], [4.608, 2.217, 18.757], [9.605, 5.913, 15.908], [5.536, 1.1, 15.255], [1.108, 4.363, 18.903], [9.163, 4.06, 15.271], [4.867, 7.488, 18.463], [1.33, 0.443, 16.858], [7.864, 7.65, 16.401], [2.745, 7.092, 20.344], [6.148, 10.236, 13.848], [6.66, 5.277, 15.123], [6.372, 6.67, 13.613], [6.021, 1.153, 12.343], [4.527, 4.711, 18.894]]}, "structure_after_r2SCAN": {"cell_angstrom": [10.5, 10.5, 30.0], "elements": "O O Si O O O O Si O O O Si O O O Si O Si Si O O O O O O O Si O Si Si O O O Si O O Si O Si O Si O O O O Si O O Si O Si O O O O Si O O Si O O Si Si O O Si Si O Si Si O O O O Hf O O O O O O O O O Hf Hf O Hf Hf O O Hf O Hf O O O Hf O Hf Hf O O O O O O Hf Hf O O O Hf Hf O O Hf O Hf O O Hf O O O Hf O O O O Hf Hf O Hf O O O Hf O O O O Hf Hf O In O O Po O In O O O O O O Po O Po Po O Po O Po O O", "tags": "10001001100001100100101100100110101011111001100111110011100001001111001122121112221222121112211211212121222122111212121122221221111222112111212111111111111111111111111", "positions_angstrom": [[6.353, 9.051, 10.183], [10.329, 9.98, 5.718], [3.38, 1.358, 6.421], [6.757, 5.049, 8.614], [0.701, 9.303, 10.214], [6.169, 8.656, 5.917], [4.841, 9.188, 8.1], [3.417, 8.672, 11.915], [4.531, 5.224, 13.265], [3.032, 5.545, 5.492], [8.821, 7.913, 5.794], [7.364, 7.682, 6.461], [7.902, 3.769, 6.646], [8.127, 7.231, 10.506], [3.051, 2.048, 10.527], [0.332, 0.782, 6.536], [10.494, 8.426, 7.826], [4.19, 2.065, 9.394], [10.331, 9.633, 8.915], [9.469, 2.91, 8.642], [9.277, 4.871, 10.757], [4.723, 3.605, 9.242], [5.304, 5.514, 10.82], [5.27, 0.881, 9.672], [10.488, 4.592, 6.937], [1.016, 7.548, 5.527], [10.16, 3.781, 9.935], [3.54, 8.05, 6.155], [9.413, 3.357, 7.081], [3.959, 5.545, 11.785], [8.178, 0.472, 14.226], [0.295, 0.471, 8.139], [2.824, 2.328, 20.474], [10.304, 8.426, 6.196], [3.459, 7.062, 11.71], [1.853, 0.997, 6.1], [9.336, 0.769, 13.142], [8.227, 5.939, 12.839], [1.225, 2.619, 14.159], [2.785, 4.54, 11.316], [2.14, 3.049, 11.389], [9.912, 2.078, 6.214], [6.963, 6.157, 6.157], [6.81, 3.316, 10.82], [0.833, 4.755, 9.381], [3.625, 4.202, 6.259], [1.872, 6.428, 7.658], [1.89, 8.956, 12.43], [7.695, 8.432, 9.529], [3.723, 9.359, 10.468], [5.981, 4.381, 9.887], [0.57, 2.874, 10.942], [3.558, 1.579, 8.028], [3.666, 2.724, 5.569], [0.05, 1.486, 13.962], [5.02, 9.768, 9.602], [0.479, 7.281, 18.46], [4.324, 0.111, 5.954], [2.386, 6.914, 6.174], [5.187, 4.408, 6.626], [7.48, 7.823, 8.06], [0.425, 8.845, 11.746], [4.714, 9.126, 6.498], [2.556, 3.998, 7.482], [2.99, 10.082, 16.461], [7.104, 2.391, 12.133], [9.038, 6.33, 11.504], [2.254, 2.569, 12.923], [6.7, 4.818, 7.003], [1.29, 4.928, 7.894], [10.336, 7.312, 11.809], [8.777, 9.641, 9.405], [6.34, 6.118, 24.263], [1.09, 8.872, 22.502], [2.918, 3.687, 19.044], [1.081, 6.145, 22.311], [7.793, 2.313, 18.473], [2.067, 2.287, 15.487], [9.702, 8.785, 16.588], [4.594, 8.874, 22.49], [4.592, 0.899, 22.306], [6.34, 0.868, 24.258], [5.307, 7.749, 15.216], [2.837, 6.12, 24.257], [9.842, 9.992, 22.8], [8.088, 2.155, 23.895], [6.32, 10.255, 20.693], [8.088, 7.404, 23.892], [1.244, 0.903, 20.165], [1.769, 1.953, 18.234], [9.826, 3.508, 16.736], [4.59, 2.157, 23.889], [4.588, 3.623, 22.5], [4.574, 1.104, 20.196], [6.363, 4.997, 20.636], [9.839, 8.557, 24.327], [6.418, 3.378, 16.636], [8.12, 1.158, 20.211], [6.337, 8.56, 24.314], [4.455, 6.495, 20.138], [4.589, 7.409, 23.884], [6.276, 7.524, 20.445], [6.337, 3.309, 24.324], [5.122, 10.546, 18.486], [1.085, 3.62, 22.499], [9.837, 6.115, 24.263], [8.095, 8.869, 22.502], [9.779, 8.891, 19.067], [9.835, 4.739, 22.792], [9.836, 3.307, 24.32], [7.687, 8.287, 14.163], [9.758, 4.957, 20.565], [8.049, 6.34, 20.22], [2.836, 4.74, 22.792], [9.92, 10.257, 20.681], [2.843, 8.559, 24.314], [4.038, 8.344, 16.593], [9.843, 0.867, 24.272], [9.706, 3.786, 18.769], [2.832, 4.963, 20.652], [2.837, 3.308, 24.32], [2.842, 9.992, 22.789], [8.095, 0.893, 22.314], [4.591, 6.144, 22.307], [9.768, 7.528, 20.564], [1.088, 2.156, 23.892], [2.844, 0.868, 24.256], [8.026, 7.718, 18.583], [2.638, 7.117, 16.158], [9.952, 2.201, 19.952], [6.271, 3.769, 19.004], [6.34, 4.741, 22.794], [8.086, 3.616, 22.5], [1.086, 7.406, 23.891], [0.843, 10.128, 18.554], [6.324, 2.302, 20.465], [8.087, 6.144, 22.311], [1.076, 6.301, 20.156], [8.022, 4.954, 18.656], [2.909, 10.327, 20.616], [1.085, 0.897, 22.311], [0.482, 4.079, 14.164], [6.346, 9.992, 22.789], [6.383, 9.014, 19.063], [8.136, 10.201, 18.849], [0.693, 7.181, 16.468], [8.644, 1.83, 12.074], [9.912, 9.927, 12.431], [5.447, 3.655, 14.902], [6.702, 9.578, 16.707], [6.307, 1.236, 17.203], [4.518, 9.161, 12.962], [6.934, 3.27, 13.512], [4.614, 2.514, 18.57], [9.601, 6.196, 15.618], [5.503, 1.375, 15.206], [1.102, 4.653, 18.712], [9.152, 4.335, 15.053], [4.851, 7.778, 18.31], [1.339, 0.695, 16.719], [7.882, 7.937, 16.233], [2.728, 7.41, 20.137], [6.156, 10.362, 13.932], [6.651, 5.426, 15.006], [6.277, 6.825, 13.528], [6.075, 1.136, 12.302], [4.526, 5.015, 18.708]]}, "run_times": ["melt and quench of 2 cells with the learned potential PET-MAD, 64 runs (167 atoms): 2,156 to 4,934 s each on 4 vCPUs (AMD EPYC, Intel Xeon).", "r²SCAN relaxation, 125 runs (167 atoms): 555 to 2,486 s each on 16 vCPUs (AMD EPYC, Intel Xeon).", "HSE06 single point, 4 runs (167 atoms): 668 to 1,699 s each on 16 vCPUs (AMD EPYC, Intel Xeon)."]}